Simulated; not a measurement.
{"formula": "GaVS2", "space_group": "P-6m2", "property": "relaxed structure and formation energy", "method": {"name": "r²SCAN", "program": "dft", "known_error": "On compounds other than oxides and halides in our tests, it missed measured formation enthalpies by 0.06 eV per atom and volumes by 1.6% on average. Its competing phases and elements may have used any of our builds. Put on one zero, their energies agreed within 0.13 meV per atom in nine of ten, but about one magnetic run in fifty ended in another state."}, "notes": ["A learned potential took the relaxation's first steps, and DFT finished it. No distortion of lower symmetry was looked for, except any that an order of spins or orbitals brings, so the crystal may be unstable against one.", "The hull is built from a list of measured and predicted phases of these elements, in the same method. Most of those were relaxed by a learned potential and then loosely by DFT, which in a few left the potential's cell as it was.", "In our tests the cohesive energies of 22 transition metals missed by 0.4 eV per atom on average, and a compound carries its elements' errors in proportion.", "The states at the Fermi level are averaged over about 0.1 eV.", "The formation energy is relative to α-Ga, bcc V and orthorhombic S₈.", "Our list of phases has no other structure of this formula, so none was compared."], "values": {"formation_energy_eV_per_atom": -0.784, "energy_above_hull_meV_per_atom": 264, "cohesive_energy_eV_per_atom": 4.14, "band_gap_eV": 0.0, "states_at_fermi_level_per_eV_per_atom": 0.42, "unenhanced_sommerfeld_coefficient_mJ_per_K2_per_mol_of_atoms": 0.98, "density_g_per_cm3": 4.43, "volume_Å3_per_atom": 17.3, "magnetic_order": "none", "dimensions_of_bonding": 3, "is_polar": false, "nearest_neighbours_Å": {"V–S": 2.33, "Ga–S": 2.59}, "neighbours": {"Ga": "2 S at 2.59 Å (180° apart) and 6 Ga at 3.14 Å", "V": "6 S at 2.33 Å and 6 V at 3.14 Å [VS₆ trigonal prism]", "S": "3 V at 2.33 Å and 1 Ga at 2.59 Å"}, "lowest_mixture_of_other_formulas": [{"formula": "GaS", "space_group": "P6_3/mmc", "share_of_atoms": 0.5, "formation_energy_eV_per_atom": -0.777, "structure_is_from": "the Materials Project"}, {"formula": "VS", "space_group": "P6_3/mmc", "share_of_atoms": 0.5, "formation_energy_eV_per_atom": -1.319, "structure_is_from": "the Materials Project"}], "energy_above_that_mixture_meV_per_atom": 264}, "structure": {"cell": {"a": 3.141, "c": 8.096}, "sites": [["Ga", "1a", 0, 0, 0], ["V", "1d", "1/3", "2/3", 0.5], ["S", "2g", 0, 0, 0.32]], "relaxed_in": "r²SCAN", "before_relaxation": {"source": "a guess, made by putting other elements into a structure that a learned potential had relaxed, and scaling its cell", "space_group": "P-6m2", "cell": {"a": 3.175, "c": 8.648}, "sites": [["Ga", "1a", 0, 0, 0], ["V", "1d", "1/3", "2/3", 0.5], ["S", "2g", 0, 0, 0.3326]]}}, "notes_on_the_results": {"notes": ["Through its 6 S, V shares edges with 6 V. That count leaves out Ga.", "No lower state came from starting with parallel or opposed spins."]}, "run_times": {"relaxation_and_ground_state": ["The learned potential PET-OMat, first guess at the structure, which DFT may not use (4 atoms): 9 s on 4 vCPUs (AMD EPYC).", "r²SCAN single point, 11 runs: from 4 s (4 atoms, 720 k-points, light settings) to 21 s (8 atoms, 360 k-points, spin-polarised, light settings) on 4 vCPUs (AMD EPYC), summing to 89 s.", "r²SCAN relaxation (4 atoms, 720 k-points, 6 steps): 8 s on 4 vCPUs (AMD EPYC).", "r²SCAN relaxation (4 atoms, 3,969 k-points, 6 steps): 11 s on 16 vCPUs (AMD EPYC).", "r²SCAN single point with band energies (4 atoms, 735 k-points, bands at 252 k-points): 14 s on 4 vCPUs (AMD EPYC).", "Together these used 11 vCPU-minutes."]}}